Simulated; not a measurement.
{"formula": "Ta2Al4C5", "space_group": "R-3m", "property": "plasma frequency and Fermi velocity", "method": {"name": "r²SCAN", "program": "The DFT code and BoltzTraP2 26.3.1", "known_error": "In our tests on 28 metals, its plasma frequencies missed the measured ones by 13% in the median and were mostly too high, most of all in the magnets Fe and FeSn, at 1.7 and 2.6 times the measured."}, "notes": ["BoltzTraP2 interpolated the bands from 515 irreducible k-points. The sums over the Fermi surface are at 300 K, without spin–orbit coupling. The plasma frequency is Drude's, unscreened. All electrons are taken to have one mean free path λ, which isn't calculated. Correlations that make electrons heavier are left out."], "structure": {"cell": {"a": 3.262, "c": 40.14}, "sites": [["Ta", "6c", 0, 0, 0.3631], ["Al", "6c", 0, 0, 0.0873], ["Al", "6c", 0, 0, 0.1897], ["C", "3a", 0, 0, 0], ["C", "6c", 0, 0, 0.1351], ["C", "6c", 0, 0, 0.269]], "relaxed_in": "r²SCAN", "starting_structure": "a calculated one from the Alexandria database"}, "values": {"plasma_frequency_eV": 2.94, "rms_fermi_velocity_1e5_m_per_s": 5.39, "resistivity_times_mean_free_path_1e-16_ohm_m2": 32.9, "lowest_plasma_frequency_eV": 1.0, "highest_plasma_frequency_eV": 3.54, "resistivity_times_mean_free_path_along_best_axis_1e-16_ohm_m2": 23.2, "resistivity_times_mean_free_path_along_worst_axis_1e-16_ohm_m2": 197}, "ground_state": {"method": "r²SCAN", "program": "dft", "energy_above_hull_meV_per_atom": 44, "magnetic_order": "none"}, "notes_on_the_results": {"notes": ["The plasma frequency is 3.54 eV in the ab plane and 1.00 along c, with a root mean square of 2.94.", "The resistivity times λ is 23.2 × 10⁻¹⁶ Ω m² in the ab plane and 197 along c, with a harmonic mean of 32.9."]}, "run_times": {"this_property": ["r²SCAN single point with band energies (11 atoms, 361 k-points, bands at 72 k-points): 9 s on 4 vCPUs (AMD EPYC).", "r²SCAN single point with band energies, 4 runs (11 atoms, 361 k-points): from 6 s (bands at 320 k-points) to 10 s (bands at 515 k-points) on 16 vCPUs (AMD EPYC), summing to 31 s.", "BoltzTraP2, band interpolation and Boltzmann transport, 3 runs (11 atoms, 4 bands): from 4 s (72 irreducible k-points) to 5 s (515 irreducible k-points) on 4 vCPUs (Intel Xeon), summing to 13 s.", "Together these used 9.7 vCPU-minutes."]}}